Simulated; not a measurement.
{"formula": "Gd3Tl5", "space_group": "Cmcm", "property": "altermagnetism and spin splitting", "method": {"name": "r²SCAN", "program": "dft", "known_error": "Its classing of a given order agreed with a second analysis for all 137 antiferromagnets in our tests, so it is as sure as the calculated order and structure."}, "notes": ["The values leave out spin–orbit coupling.", "The remaining notes are on the crystal's structure and ground state.", "r²SCAN can choose the wrong magnetic order in a metal."], "structure": {"cell": {"a": 10.13, "b": 8.196, "c": 10.483}, "sites": [["Gd", "4c", 0, 0.1181, 0.25], ["Gd", "8e", 0.2937, 0, 0], ["Tl", "4c", 0, 0.5031, 0.25], ["Tl", "8f", 0, 0.1967, 0.5412], ["Tl", "8g", 0.2184, 0.7885, 0.25]], "relaxed_in": "r²SCAN", "starting_structure": "a calculated one from the Open Quantum Materials Database"}, "values": {"is_altermagnet": false, "largest_spin_moment_within_a_sphere_μB": 7.25, "best_other_order_less_best_altermagnet_meV_per_magnetic_atom": -9.1}, "ground_state": {"method": "r²SCAN", "program": "dft", "energy_above_hull_meV_per_atom": 0, "magnetic_order": "antiferromagnetic"}, "notes_on_the_results": {"notes": ["In the calculated order, spins are parallel out to 4.08 Å, and opposed in 2/3 of the Gd2–Gd2 pairs at 4.19 Å and in all of the Gd1–Gd2 pairs at 4.59 Å. An element's sites are numbered as they come in the structure. The real crystal's pattern can be another.", "It isn't an altermagnet, since a translation takes one spin's atoms to the other's, which makes the two spins' bands the same at every k-point. Of the orders that were searched, the best altermagnet lies 9.1 meV per Gd higher. That compares the best order of each sort on the structure and k-points of the search's rougher runs, and so leaves out what each gains by relaxing."]}}